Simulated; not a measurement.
{"formula": "Sr3Ca3Zn4", "space_group": "Amm2", "property": "electric field gradients and quadrupole couplings", "method": {"name": "r²SCAN", "program": "dft", "known_error": "In our tests on 74 crystals, 83 quadrupole couplings of various elements lay typically 10% from the measured ones, and within 25% four times in five, though small ones can be far off."}, "notes": ["The gradients are for atoms at rest. Vzz is the tensor's principal value of largest size. A coupling is the size of eQVzz/h, for the isotope's tabulated quadrupole moment Q (Stone, IAEA, INDC(NDS)-0833, 2021). A site's number counts its element's sites in the structure's order."], "caution": "Some of these results are doubtful; see the notes after them.", "structure": {"cell": {"a": 4.744, "b": 11.632, "c": 11.622}, "sites": [["Sr", "2a", 0, 0, 0], ["Sr", "4d", 0, 0.1735, 0.3313], ["Ca", "2a", 0, 0, 0.6573], ["Ca", "4e", 0.5, 0.2459, 0.5825], ["Zn", "2b", 0.5, 0, 0.2183], ["Zn", "2b", 0.5, 0, 0.4503], ["Zn", "4e", 0.5, 0.1106, 0.8238]], "relaxed_in": "r²SCAN", "starting_structure": "a calculated one from the Alexandria database"}, "values": {"sites": {"Sr1": {"Vzz_1e21_V_per_m2": 4.56, "asymmetry": 0.24, "isotope": "87Sr", "quadrupole_coupling_size_MHz": 33.7, "highest_NQR_line_MHz": 5.58}, "Sr2": {"Vzz_1e21_V_per_m2": 2.96, "asymmetry": 0.33, "isotope": "87Sr", "quadrupole_coupling_size_MHz": 21.8, "highest_NQR_line_MHz": 3.61}, "Ca1": {"Vzz_1e21_V_per_m2": 0.93, "asymmetry": 0.47, "isotope": "43Ca", "quadrupole_coupling_size_MHz": 0.92, "highest_NQR_line_MHz": 0.193}, "Ca2": {"Vzz_1e21_V_per_m2": 0.97, "asymmetry": 0.42, "isotope": "43Ca", "quadrupole_coupling_size_MHz": 0.956, "highest_NQR_line_MHz": 0.201}, "Zn1": {"Vzz_1e21_V_per_m2": -1.24, "asymmetry": 0.73, "Vzz_axis": "along c (towards a neighbouring Zn)", "isotope": "67Zn", "quadrupole_coupling_size_MHz": 3.67, "highest_NQR_line_MHz": 1.02}, "Zn2": {"Vzz_1e21_V_per_m2": -1.47, "asymmetry": 0.37, "Vzz_axis": "along c (towards a neighbouring Zn)", "isotope": "67Zn", "quadrupole_coupling_size_MHz": 4.34, "highest_NQR_line_MHz": 1.27}, "Zn3": {"Vzz_1e21_V_per_m2": -1.54, "asymmetry": 0.26, "Vzz_axis": "towards a neighbouring Zn", "isotope": "67Zn", "quadrupole_coupling_size_MHz": 4.56, "highest_NQR_line_MHz": 1.35}}}, "ground_state": {"method": "r²SCAN", "program": "dft", "energy_above_hull_meV_per_atom": 39, "magnetic_order": "none"}, "notes_on_the_results": {"notes": ["At Sr1, Sr2, Ca1 and Ca2, a coarser mesh of k-points may change the gradient by up to a quarter, or by 0.04 × 10²¹ V/m² where it is small."]}, "run_times": {"this_property": ["r²SCAN single point with electric field gradients, 2 runs (10 atoms): 22 s (576 k-points) and 34 s (1,200 k-points) on 16 vCPUs (AMD EPYC)."]}}